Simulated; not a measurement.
{"property": "formation energy and charge levels of a defect in a 2D semiconductor or insulator", "host": "monolayer antimonene (buckled honeycomb)", "formula": "Sb", "defect": "an adatom of N", "symbol": "N_ad", "series": ["Adatoms on monolayer antimonene, with what is put in changing", "Monolayers with N as an adatom, with the host changing"], "method": "Plane-wave PAW DFT in our DFT code, on a free-standing monolayer that repeats only in its plane, with no symmetry and no vibrations. r²SCAN+rVV10 made 103 rough relaxations in a cell of 24 sites at one k-point, from different sites, remade bonds, random moves and net spins, and from the lowest neutral shapes among 120 relaxations in a learned potential. The search had no starts from the learned potential PET-MAD. In 3,051 other cases its starts gave a neutral form over 0.1 eV (4% of a typical gap) below the other first starts' in 1.0%, and such a form of another defect in 2.4%. That test covered only neutral states. r²SCAN+rVV10 relaxed the lowest few at each charge in the main cell of 72 sites at Γ, and HSE06, which has no dispersion here, relaxed the lowest few of those, and each charge's shape at the next. r²SCAN+rVV10 also tried HSE06's lowest. rev-vdW-DF2 relaxed only r²SCAN+rVV10's lowest, or failing that HSE06's. Each of these three functionals has its own lattice, which is held. Forces were brought under 0.025 eV/Å. The charges from −2 to +2 were tried. The screened hybrid is a single point on HSE06's structure. It is r²SCAN with a share of exact exchange that follows the sheet's calculated screening, from 7% at short range to 100% at long range. Spin–orbit coupling is only in the values that name it, which are single points with any moment along the normal. Each listed charge's lowest state in the main cell was tested by our DFT code's search for lower electronic states. A charged cell is corrected to a lone defect by our own form of the dielectric-slab correction (after Komsa and others, Phys. Rev. X 4, 031044), with r²SCAN+rVV10's static polarisabilities and the far atoms' potentials.", "lab_check_and_known_error": "This kind missed its lab check for levels, sites and ionisation energies, and passed it for the type of doping. The levels were measured by tunnelling in Mo and W dichalcogenides on substrates, while these sheets are free, and are themselves uncertain by 0.1 to 0.35 eV. With spin–orbit shifts added, HSE06's one-electron levels missed 21 measured depths by 0.30 eV on average (14% of the gap, against a mark of 10%), mostly by being shallower, and ordered 87% of clearly different pairs rightly. Its charge transition levels missed 12 by 0.29 eV (15%), the screened hybrid's by 0.27 (14%), and both ordered only 55% rightly. HSE06 had the measured type of doping in 24 of 26 cases, and the site, shape or spin in 10 of 14, some of them measured on thicker crystals, and two hosts' ionisation energies missed by 3% on average. Before doubtful measurements were set aside those were 25 of 29, 10 of 15 and, for three hosts, 6%. No formation energy was checked against a measurement. In r²SCAN+rVV10, and mostly in Mo and W dichalcogenides, a cell about twice as large moved formation energies and levels by 0.02 eV on average (under 1% of the mean energy or gap), though a shallow carrier's can move by 0.2. In that functional VASP repeated 49 formation energies to 0.02 eV on average (0.7% of their mean size), and 99 levels to under 0.01 eV (0.3% of the gap). In 59 cases from across this kind, a search with three times the starts found an HSE06 state that was over 0.1 eV lower (4% of a typical gap) at 10 of 195 charges, by up to 0.85 eV, though at none in a Mo or W dichalcogenide.", "definitions": "A defect counts as named while its guests stay near their sites and no other atom leaves its own by most of a bond. Other defects of the same atoms, such as swaps, weren't searched in full. Charge transition levels are thermodynamic, between the lowest shapes and spins found at each charge, and include the weakly screened energy of charging a sheet in vacuum. Of the band gaps, only the screened hybrid's and G₀W₀'s have that energy too, so a level just beyond another method's edge (a negative depth) can be inside a free sheet's gap. The screened hybrid's depths can be a few tenths of an eV too large, as its gap is mostly wider than G₀W₀'s and lacks spin–orbit coupling. A substrate or a dielectric would narrow the gap, and make donors and acceptors shallower. A carrier spreads over the cell if its mean weight on the outer half of the atoms is over 60% of that on all. A charge that is only such a carrier isn't counted, and a method that doesn't hold a charge has no value for its levels. A defect that is positive at mid-gap acts as a donor, and one that is negative as an acceptor, while a neutral one may still be a deep trap. There two charges are given where a level lies within 0.1 eV, and a neutral defect's spread carrier counts as given up. The screening length is 2π times the in-plane polarisability. One-electron levels are Kohn–Sham eigenvalues above that method's valence band, aligned by the far atoms with no charge correction. They're among the ten bands on either side of the last filled one, less those that spread over the cell. Without spin or spin–orbit coupling each holds two electrons. HSE06's solid reservoirs have r²SCAN+rVV10's cells, which are scaled to its own minimum unless they hold layers, chains or molecules. In a limit that is rich in one of the host's elements, the monolayer sets the other's, and no further compound is considered. A method in which the monolayer is unstable against its elements has no such limits. Heights count from the bent sheet, and nearest atoms are in Å from the defect's middle, with z along the normal. Moments are Hirshfeld's. A small v is a vacancy.", "notes": ["N_ad(+1) bends or strains the whole cell, so its energy depends on the cell's size.", "N_ad(-1) bends or strains the whole cell, so its energy depends on the cell's size.", "At the charge +2, r²SCAN+rVV10 didn't hold a further hole at the defect.", "In r²SCAN+rVV10 the level to the charge -2 lies well inside the conduction band, and isn't listed.", "In HSE06 the charge +1 is stable over less than 0.15 eV, which is within the method's error."], "host_values": {"lattice_constants_Å": {"HSE06": [4.08], "r²SCAN+rVV10": [4.071], "rev-vdW-DF2": [4.098]}, "bonds_in_HSE06_Å": {"Sb–Sb": [2.85]}, "band_gap_eV": {"HSE06": 1.8, "screened hybrid": 2.53, "r²SCAN+rVV10": 1.5, "rev-vdW-DF2": 1.22, "r²SCAN+rVV10 with spin–orbit coupling": 1.23, "G₀W₀ from r²SCAN, on HSE06's structure": 2.48}, "valence_band_from_the_vacuum_eV": {"HSE06": -5.24, "screened hybrid": -5.63, "r²SCAN+rVV10": -5.07, "rev-vdW-DF2": -4.96, "r²SCAN+rVV10 with spin–orbit coupling": -4.8}, "static_screening_length_in_r²SCAN+rVV10_Å": 31.1}, "states": [{"charge": 1, "method": "HSE06", "net_spin_μB": 0, "structure": "One N lies 0.60 Å from the sheet's middle plane, in a hollow, with 3 Sb at 2.04 and 2.06 (×2) Å. Of the host's atoms, these have drawn together: Sb–Sb from 4.08 to 3.03 Å. Of the host's atoms, these have drawn apart: Sb–Sb from 2.85 to 3.45 Å and Sb–Sb from 2.85 to 3.63 Å. The sheet bends by 0.5 Å across the cell.", "Bader_charges_e": ["N -1.57"], "charge_correction_eV": 0.6, "nearest_atoms": ["N 0.00 0.00 -0.91", "Sb 1.04 -0.09 0.84", "Sb 0.15 1.80 -1.90", "Sb -1.49 -1.35 -1.43", "Sb 2.94 -1.64 -0.58", "Sb 2.41 2.42 -0.19", "Sb -1.38 3.10 0.14", "Sb -3.44 -0.32 0.39", "Sb -1.20 -3.56 0.47", "Sb -3.62 2.00 -1.26"]}, {"charge": 0, "method": "HSE06", "net_spin_μB": 1, "structure": "One N lies 0.14 Å from the sheet's middle plane, in a hollow, with 3 Sb at 2.04 and 2.08 (×2) Å. Of the host's atoms, these have drawn apart: Sb–Sb from 2.85 to 3.51 Å (×2). The sheet bends by 0.3 Å across the cell.", "largest_moments_μB": ["Sb 0.61", "Sb 0.06", "Sb 0.06"], "Bader_charges_e": ["N -1.55"], "nearest_atoms": ["N 0.00 0.00 -0.31", "Sb 0.01 -1.53 -1.64", "Sb -1.76 0.32 0.76", "Sb 1.75 0.32 0.77", "Sb 2.04 2.72 -0.73", "Sb -2.04 2.71 -0.73", "Sb 0.00 -3.53 0.35", "Sb 3.73 -0.95 -0.95", "Sb -3.73 -0.96 -0.95", "Sb 0.00 3.85 0.90"]}, {"charge": -1, "method": "HSE06", "net_spin_μB": 0, "structure": "One N lies 0.20 Å from the sheet's middle plane, in a hollow, with 3 Sb at 2.04 and 2.06 (×2) Å. Of the host's atoms, these have drawn apart: Sb–Sb from 2.85 to 3.48 Å and Sb–Sb from 2.85 to 3.64 Å. The sheet bends by 0.5 Å across the cell.", "Bader_charges_e": ["N -1.56"], "charge_correction_eV": 0.59, "nearest_atoms": ["N 0.00 0.00 0.16", "Sb -1.79 0.46 1.02", "Sb 1.75 0.48 1.13", "Sb 0.23 -1.20 -1.51", "Sb 0.01 -3.45 0.15", "Sb 2.01 2.84 -0.44", "Sb -2.03 2.85 -0.53", "Sb 3.38 -0.76 -0.86", "Sb -3.69 -0.75 -0.81", "Sb -0.04 4.04 1.12"], "next_states_found": [{"higher_by_eV": {"HSE06": 0.03}, "net_spin_μB": 0, "structure": "One N lies 0.85 Å beyond the sheet's outer plane of atoms, bridging two atoms, with 2 Sb at 1.96 and 1.98 Å. Of the host's atoms, these have drawn apart: Sb–Sb from 2.85 to 3.32 Å. The sheet bends by 0.8 Å across the cell."}]}], "lowest_neutral_shapes_of_the_search": [{"method": "r²SCAN+rVV10, roughly, in the small cell", "above_the_lowest_eV": 0.0, "net_spin_μB": 1, "structure": "One N lies 0.09 Å from the sheet's middle plane, in a hollow, with 3 Sb at 2.04 and 2.10 (×2) Å. Of the host's atoms, these have drawn apart: Sb–Sb from 2.86 to 3.50 Å and Sb–Sb from 2.86 to 3.53 Å. The sheet bends by 0.2 Å across the cell."}, {"method": "r²SCAN+rVV10, roughly, in the small cell", "above_the_lowest_eV": 0.4, "net_spin_μB": 1, "structure": "One N lies 0.36 Å beyond the sheet's outer plane of atoms, bridging two atoms, with 2 Sb at 2.01 and 2.04 Å. Of the host's atoms, these have drawn apart: Sb–Sb from 2.86 to 3.52 Å. The sheet bends by 0.2 Å across the cell."}, {"method": "r²SCAN+rVV10, roughly, in the small cell", "above_the_lowest_eV": 1.29, "net_spin_μB": 1, "structure": "One N lies 1.10 Å beyond the sheet's outer plane of atoms, bridging two atoms, with 2 Sb at 1.98 and 2.04 Å. Of the host's atoms, these have drawn together: Sb–Sb from 4.07 to 3.18 Å. Of the host's atoms, these have drawn apart: Sb–Sb from 2.86 to 4.14 Å. The sheet bends by 0.2 Å across the cell."}], "run_times": ["r²SCAN+rVV10 single point in our DFT code (24 atoms): 11 s on 4 vCPUs (AMD EPYC).", "r²SCAN+rVV10 rough relaxations of the search, up to eight in turn, in our DFT code, 17 runs (25 atoms): 97 to 2,316 s each on 4 vCPUs (AMD EPYC 9755).", "relaxations with a learned potential, and not DFT (25 atoms): 4 s on one shared H100.", "r²SCAN+rVV10 single point in our DFT code, 5 runs (72 to 73 atoms): 57 to 197 s each on 16 vCPUs (AMD EPYC, AMD EPYC 9755, Intel Xeon).", "r²SCAN+rVV10 relaxation in our DFT code, 16 runs (73 atoms): 219 to 1,028 s each on 16 vCPUs (AMD EPYC 9755, Intel Xeon 6975P-C).", "HSE06 single point in our DFT code (72 atoms): 11 s on one H200.", "HSE06 relaxation in our DFT code, 8 runs (73 atoms): 14 to 41 s each on one H100.", "HSE06 search for a lower electronic state in our DFT code, 4 runs (73 atoms): 37 to 48 s each on one H100.", "r²SCAN+rVV10 search for a lower electronic state in our DFT code, 4 runs (73 atoms): 366 to 618 s each on 16 vCPUs (AMD EPYC 9755, Intel Xeon 6975P-C).", "screened hybrid single point in our DFT code (72 atoms): 38 s on one H200.", "screened hybrid single point with a search for a lower electronic state in our DFT code, 3 runs (73 atoms): 55 to 123 s each on one H100.", "rev-vdW-DF2 single point in our DFT code (72 atoms): 94 s on 16 vCPUs (Intel Xeon).", "rev-vdW-DF2 relaxation with a search for a lower electronic state in our DFT code, 3 runs (73 atoms): 243 to 909 s each on 16 vCPUs (AMD EPYC 9755, Intel Xeon 6975P-C).", "r²SCAN+rVV10 spin–orbit single point in our DFT code (72 atoms): 11 s on one H200.", "r²SCAN+rVV10 spin–orbit single point with a search for a lower electronic state in our DFT code, 3 runs (73 atoms): 17 to 34 s each on one H100."]}